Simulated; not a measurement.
{"step": "cyclo[CH(SiI2)CHCHCHCH]* → (Cp)* + SiI2*", "abbreviations": {"Cp": "cyclopentadienyl, C5H5"}, "face": "ZrSi₂(021)", "about": "Part of a network of reactions for the thermal atomic layer deposition of ZrSi2 on itself. The slab was cut from the crystal at rev-vdW-DF2's lattice (a = 3.698, b = 14.789, c = 3.674 Å), and is 8.9 Å thick, with its lowest 56% of atoms held and Si outermost. In rev-vdW-DF2 it had the lowest surface energy, by only 2.8%, of 36 endings of 9 low-index faces that aren't polar, each in its smallest cell, at chemical potentials midway between those of the film's equilibria with its two neighbouring solids. In rev-vdW-DF2's tests of this slab with Cl, CO and an adatom, a finer k-mesh than the energies' moved an energy of adsorption by up to 0.02 eV (1.3%), a wider cell (where the site was the same) by 0.03 eV (2.3%), and more held layers by 0.10 eV (7.1%), where the percentages are of those energies' mean size. By rev-vdW-DF2's static energies this ending would take up more Si even at the film's Si-poor limit, so a lone fragment here binds to a face that would probably be partly covered.", "method": "Plane-wave PAW DFT in our DFT code. rev-vdW-DF2 made the structures and vibrations, from starts that learned potentials proposed, and r²SCAN+rVV10, optB88-vdW and RPBE are single points on those structures. optB88-vdW is close kin to rev-vdW-DF2, so their agreement shows little, and RPBE has no dispersion, so it binds large fragments too weakly. A star marks what is adsorbed. Each fragment is alone in its cell on a clean face, where a film that grows is crowded and rough. Energies are electronic, with no zero-point energy unless they say so. The slab is Zr18Si36, with its lowest 30 atoms held, in a cell of 0.92 nm² by 27.5 Å, with a dipole correction. Its k-mesh is 2×2 shifted for structures and 3×3 for energies, which are extrapolated from a Gaussian smearing of 0.2 eV. Each energy had a search for lower electronic states. rev-vdW-DF2's also tested for a magnet, and the other methods have spin only where it found one. Wavenumbers are with the slab held still, so by the reduced mass the stretch of a bond to one of its atoms is too low, by up to about half where that atom is much the lighter. Reactants and products are each at their lowest found, and apart, from runs that aren't among those timed here. Atoms count as bonded within 1.22 times the sum of their covalent radii plus 0.1 Å, and hollows of different stacking aren't told apart.", "search": "The learned potential PET-MAD began 18 scans and 40 guesses with the bonds half made, and refined the lowest, which it also tried at 24 other places. Another learned potential climbed from 32 copies of the lowest tops. DFT tried 3 of the lowest paths, and a lower one may exist. Moves between sites and conformers are taken to be faster than the step. One calculator jumped between all these structures, which is the likely cause of any warning on its trajectory's energy.", "known_errors": ["Against 15 barriers of small molecules on Ru, Rh, Ir and NiAl, derived from measurements (three are those of functionals that match molecular beams, one of them RPBE), the mean absolute error was 0.41 eV (46% of the mean size) in rev-vdW-DF2, 0.50 (55%) in r²SCAN+rVV10, 0.35 (39%) in optB88-vdW and 0.16 (18%) in RPBE. On average rev-vdW-DF2 put the 7 from the gas 0.56 eV (77%) too low, the 5 splittings on the surface 0.29 eV (31%) too low and the 3 recombinations 0.28 eV (22%) too high. In rev-vdW-DF2, 29 differences between them of over 0.2 eV (0.87 on average) were 58% off, and 86% had the right sign. So rev-vdW-DF2 missed our pass mark (0.2 eV and 25%, with differences under 50% off and 85% right in sign). RPBE met it. Trends between faces are barely tested. No measured case had a halogen, a precursor or a large ligand, or was on Mo or a silicide.", "A random 162 steps were searched again on PET-MAD alone, about three times as hard and from another seed. In rev-vdW-DF2 its top was over 0.1 eV lower (about 14% of a typical barrier) in 24, and that much higher in 11. Only 10 of the lower ones were converged saddles that lead to the products, and those were at most 0.5 eV lower.", "As a test of the program alone, VASP made r²SCAN+rVV10 single points on the same structures for 1099 steps of smaller fragments without spin. Its barriers differed from our DFT code's by a mean 0.004 eV (0.6% of their mean size), and by at most 0.03."], "outcome": "On the lowest proposed path DFT found no saddle, and its start relaxed straight to the products. The top is no stationary point: DFT relaxed it with its reacting coordinates held where PET-MAD's path was highest, and with springs on any other bond within the adsorbate that was about to part.", "top_above_the_reactants_eV": {"rev-vdW-DF2": 0.26, "r²SCAN+rVV10": 0.4, "optB88-vdW": 0.27, "RPBE": 0.13, "range": "0.27 eV, 102% of their mean size (0.14 eV without RPBE)"}, "reaction_energy_eV": {"rev-vdW-DF2": -0.5, "r²SCAN+rVV10": -0.53, "optB88-vdW": -0.47, "RPBE": -0.83, "range": "0.36 eV, 62% of their mean size (0.06 eV without RPBE)", "signs": "agree"}, "rates": {"about": "By transition-state theory, at kT/h over the highest in free energy of the top and the two sides, with no tunnelling, diffusion or count of equivalent paths. Where two fragments meet, a constant is per site, and is to be multiplied by both coverages. The adsorbate's atoms vibrate harmonically on a rigid slab, with imaginary modes and those under 50 cm⁻¹ raised to that, which understates the entropy of what is loosely bound.", "°C": [200, 300, 400], "forward": {"rev-vdW-DF2_zero_point_change_to_the_top_eV": -0.05, "rev-vdW-DF2_prefactor_over_the_top_at_300_°C_per_s": "5.1e+13", "log10_rate_constant_per_s": {"rev-vdW-DF2": [11.3, 11.8, 12.2], "r²SCAN+rVV10": [9.9, 10.6, 11.1], "optB88-vdW": [11.2, 11.7, 12.1], "RPBE": [12.7, 12.9, 13.1], "range": [2.8, 2.3, 2.0], "range_without_RPBE": [1.4, 1.2, 1.1]}}, "backward": {"rev-vdW-DF2_zero_point_change_to_the_top_eV": -0.04, "rev-vdW-DF2_prefactor_over_the_top_at_300_°C_per_s": "4.8e+12", "log10_rate_constant_per_s": {"rev-vdW-DF2": [5.1, 6.4, 7.4], "r²SCAN+rVV10": [3.3, 4.9, 6.1], "optB88-vdW": [5.2, 6.5, 7.4], "RPBE": [2.9, 4.6, 5.9], "range": [2.3, 1.9, 1.5], "range_without_RPBE": [1.9, 1.6, 1.3]}}}, "in_rev-vdW-DF2": {"apart": {"cyclo[CH(SiI2)CHCHCHCH]*": "I to 1 Zr; Si to 1 Si; C to 1 Si; C to 1 Zr (×3)", "(Cp)*": "C to 1 Si; C to 1 Zr", "SiI2*": "Si to 2 Si and 1 Zr; I to 1 Zr"}, "along_the_path": {"top": {"eV_against_the_top_on_the_structures_mesh": 0.0, "parting_Si2–C4_Å": 2.34, "bonded": "I to 1 Si and 1 Zr; Si to 2 Si and 1 Zr; C to 1 Si"}, "after": {"eV_against_the_top_on_the_structures_mesh": -0.32, "parting_Si2–C4_Å": 3.3, "bonded": "I to 1 Zr; Si to 2 Si and 1 Zr; C to 1 Si; C to 1 Zr"}}, "at_the_top": {"bonds_to_the_slab_Å": {"I1–Si(s)": [3.12], "I1–Zr(s)": [3.23], "Si2–Si(s)": [2.58, 2.84], "Si2–Zr(s)": [2.71], "C8–Si(s)": [2.12]}, "own_bonds_Å": {"I1–Si2": 2.71, "Si2–I3": 2.63, "Si2–C4": 2.34, "C4–C6": 1.41, "C6–C8": 1.43, "C8–C10": 1.47, "C4–C12": 1.46, "C10–C12": 1.37}, "bader_charge_e": -0.74, "bader_charges_e": {"I1": -0.36, "Si2": 0.54, "I3": -0.42, "C4": -0.2, "C6": -0.04, "C8": -0.39, "C10": -0.11, "C12": -0.03}, "work_function_eV": {"clean": 4.95, "with_it": 4.63}, "d_band_centre_of_the_bonded_atoms_when_clean_eV": 1.29, "largest_move_of_a_slab_atom_Å": 0.17, "wavenumbers_cm-1": "104i 26 39 43 56 62 84 98 107 126 149 184 218 242 292 562 567 711 764 789 804 816 855 885 955 997 1028 1046 1087 1218 1307 1334 1374 1459 2964 3006 3078 3129 3132", "structure_Å": "I1 0.00 0.00 1.89; Si2 -0.87 -2.50 1.33; I3 0.43 -3.84 3.19; C4 -2.79 -2.52 2.67; H5 -2.10 -2.32 3.50; C6 -3.22 -3.81 2.32; H7 -2.71 -4.74 2.54; C8 -4.41 -3.69 1.53; H9 -5.16 -4.49 1.49; C10 -4.79 -2.27 1.60; H11 -5.78 -1.85 1.34; C12 -3.80 -1.57 2.23; H13 -3.76 -0.49 2.40; Zr(s) 0.89 -0.16 -1.21; Si(s) -1.91 -0.60 -0.49; Zr(s) -1.17 -3.19 -1.27; Si(s) 1.35 -2.73 0.02; Si(s) -3.83 -3.72 -0.51"}}, "notes": ["Another path has a saddle in rev-vdW-DF2, at +0.27 eV from this top."], "run_times": ["a search for a fragment's poses with the learned potential PET-MAD (67 atoms): 502 s on 16 vCPUs (AMD EPYC).", "a search for a step's saddles with the learned potential PET-MAD (67 atoms): 1,369 s on 16 vCPUs (AMD EPYC).", "rev-vdW-DF2 search for a saddle and its ends in our DFT code, with the learned potential PET-MAD choosing the steps (67 atoms): 2,126 s on 16 vCPUs (Intel Xeon).", "rev-vdW-DF2 relaxation of a slab in our DFT code (54 atoms): 18 s on 16 vCPUs (AMD EPYC).", "rev-vdW-DF2 single point on a slab in our DFT code, with a search for lower electronic states, 3 runs (54 to 67 atoms): 10 to 330 s each on 16 vCPUs (AMD EPYC, Intel Xeon).", "r²SCAN+rVV10 single point on a slab in our DFT code, with a search for lower electronic states, 2 runs (54 to 67 atoms): 206 to 227 s each on 16 vCPUs (Intel Xeon).", "optB88-vdW single point on a slab in our DFT code, with a search for lower electronic states, 2 runs (54 to 67 atoms): 28 to 75 s each on 16 vCPUs (AMD EPYC, Intel Xeon).", "RPBE single point on a slab in our DFT code, with a search for lower electronic states, 2 runs (54 to 67 atoms): 25 to 42 s each on 16 vCPUs (AMD EPYC, Intel Xeon).", "searches for saddles and their ends with a learned potential, and not DFT (67 atoms): 19 s on one shared H100.", "rev-vdW-DF2 force constants of an adsorbate by finite differences in our DFT code, 3 runs (67 atoms): 239 to 414 s each on 16 vCPUs (AMD EPYC, Intel Xeon)."]}